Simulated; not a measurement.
{"formula": "Sr3GaP3", "space_group": "Cmce", "property": "surface energy and band edges", "of": {"face": "(0 0 1)", "termination": "Sr, with 2 Sr at 0.23 Å beneath it as cut"}, "method": {"name": "r²SCAN+rVV10 on a slab, with HSE06 for the band edges that are marked so", "program": "dft", "known_error": "In our tests on ten faces, ionisation energies were on average 0.4 eV off in HSE06 and 0.8 in r²SCAN, and up to 1.1 and 1.7 too low (MgO), and seven faces' affinities 0.3 and 0.4 eV off on average, and up to 0.9 and 1.2; the surface energy is untested."}, "notes": ["Those differ slightly, which adds to the error of any difference between the runs, and can by itself fail a check.", "The cut breaks 10.0 Sr–P (3.09 to 3.11 Å) bonds per nm², for the two new faces together.", "The slab is bare and stoichiometric. A learned potential (PET-OMat) chose its cut and starting positions, from which r²SCAN+rVV10 relaxed it, with its middle held. A reconstruction may have been missed."], "caution": "The crystal's structure or ground state is in some doubt; see the notes after the results.", "structure": {"cell": {"a": 18.733, "b": 6.382, "c": 12.385}, "sites": [["Sr", "8f", 0, 0.1781, 0.1492], ["Sr", "16g", 0.1764, 0.1901, 0.8692], ["Ga", "8d", 0.4138, 0, 0], ["P", "8f", 0, 0.2042, 0.3983], ["P", "16g", 0.1588, 0.2044, 0.6199]], "relaxed_in": "r²SCAN+rVV10", "starting_structure": "a measured one from the Crystallography Open Database", "slab": {"atoms": 56, "thickness_A": 24.8, "surface_cell": {"a": 6.38, "b": 9.9, "gamma": 71.2}}}, "values": {"surface_energy_J_per_m2": 0.59, "ionisation_energy_eV": 3.42, "electron_affinity_eV": 2.44, "ionisation_energy_hse06_eV": 3.58, "electron_affinity_hse06_eV": 2.2, "gap_at_face_eV": 0.98, "tensile_surface_stress_averaged_over_directions_N_per_m": 0.8, "outer_atoms_move_out_from_slab_middle_A": {"Sr": 0.01}}, "ground_state": {"method": "r²SCAN+rVV10", "program": "dft", "energy_above_hull_meV_per_atom": 0, "magnetic_order": "none"}, "notes_on_the_results": {"notes": ["The remaining notes are on the crystal's structure and ground state.", "Learned potentials relaxed some other structures of this formula and put them higher, and DFT didn't calculate them, so one may still be lower.", "At its size, the gap in r²SCAN+rVV10 is typically 20 to 40% too narrow, by our tests, and can be under half the real one."]}, "run_times": {"this_property": ["The learned potential PET-OMat, first guess at the structure, which DFT may not use (28 atoms): 7 s on 4 vCPUs (AMD EPYC).", "The learned potential PET-OMat, screening and relaxations of candidate slabs, 4 runs: from 46 s (at most 128 atoms, 1 face) to 5.0 min (at most 128 atoms, 13 faces) on 16 vCPUs (Intel Xeon), summing to 9.8 min.", "r²SCAN+rVV10 relaxation in a fixed cell, 8 runs (cell with vacuum): from 31 s (28 atoms, 16 k-points, 5 steps) to 2.4 min (84 atoms, 8 k-points, 4 steps) on 16 vCPUs (AMD EPYC), summing to 10 min.", "r²SCAN+rVV10 single point, 14 runs: from 13 s (28 atoms, 45 k-points) to 1.7 min (84 atoms, 10 k-points, cell with vacuum) on 16 vCPUs (AMD EPYC), summing to 10 min.", "r²SCAN+rVV10 single point (28 atoms, 9 k-points, cell with vacuum): 46 s on 4 vCPUs (AMD EPYC).", "r²SCAN+rVV10 single point with band energies, 6 runs: from 11 s (28 atoms, 45 k-points, bands at 1 k-point) to 8.4 min (84 atoms, 10 k-points, bands at 15 k-points, cell with vacuum) on 16 vCPUs, summing to 16 min.", "HSE06 single point (28 atoms, 12 k-points): 13 s on 32 vCPUs (AMD EPYC).", "HSE06 single point, 2 runs (cell with vacuum): 9.0 min (28 atoms, 9 k-points) and 42 min (56 atoms, 6 k-points) on 16 vCPUs (AMD EPYC).", "HSE06 single point, 2 runs (56 atoms, cell with vacuum): 40 min (6 k-points) and 1.7 h (9 k-points) on 32 vCPUs (AMD EPYC).", "Together these used 103 vCPU-hours.", "These runs were for 4 cuts of its faces together."]}}